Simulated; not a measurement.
{"formula": "Na3AlAs2", "space_group": "Ibam", "property": "phonon spectrum", "method": {"name": "harmonic phonons by finite displacements in r²SCAN", "program": "The DFT code for the forces and phonopy 4.13 for the interpolation, with our own scripts for the force constants and sums", "known_error": "In our tests of r²SCAN on insulators without moments, the highest optical frequency at Γ, without any longitudinal shift, was typically 1.3% from the measured one (91 crystals) and the entropy at 298 K 1.2% (62), with nine in ten within about 6 and 4%, but one soft polar mode was 30% too low."}, "notes": ["The force constants are from frozen waves at 5 distinct wavevectors, on a superlattice that is at least 12 Å across.", "The LO–TO splitting is from Born charges and ε∞ found by perturbation theory with r²SCAN.", "The sums over the modes are given whether or not the crystal survives to each temperature, and leave out anharmonicity and thermal expansion.", "An instability between the calculated wavevectors could be missed, as could a weak one to a uniform strain.", "The Debye temperature is that of a Debye spectrum with the same mean frequency, and can lie far from the usual one, which rests on the sound waves.", "The dispersion's lines are in the reciprocal axes of the conventional cell, and run from Γ up to the wave that doubles the primitive cell. A point with * is interpolated, which is least sure for the lowest branches, and can make a real mode imaginary. At ζ = 0 the longitudinal modes have their shift for that direction.", "Wavevectors q are in the reciprocal axes of the conventional cell. After ≡ comes the shortest equivalent one.", "The remaining notes are on the crystal's structure and ground state.", "The gap in r²SCAN is typically 20 to 30% too narrow, by our tests."], "structure": {"cell": {"a": 6.903, "b": 13.597, "c": 6.158}, "sites": [["Na", "4a", 0, 0, 0.25], ["Na", "8j", 0.1899, 0.3114, 0], ["Al", "4b", 0.5, 0, 0.25], ["As", "8j", 0.2018, 0.6037, 0]], "relaxed_in": "r²SCAN", "starting_structure": "a calculated one from the Materials Project"}, "values": {"has_imaginary_modes": false, "highest_frequency_cm-1": 367, "optical_frequencies_at_gamma_cm-1": [65, 66, 72, 88, 88, 91, 100, 109, 112, 117, 126, 136, 138, 140, 142, 147, 155, 166, 174, 177, 180, 191, 201, 207, 210, 214, 239, 258, 265, 266, 324, 341, 359], "frequencies_at_zone_boundary_cm-1": {"q = (1/2, 1/2, 0)": [34, 50, 54, 60, 62, 72, 94, 96, 98, 101, 114, 116, 118, 118, 127, 132, 138, 150, 150, 153, 158, 168, 176, 193, 198, 201, 206, 208, 232, 239, 253, 263, 267, 330, 338, 367], "q = (0, 0, 1) ≡ (0, 1, 0)": [39, 47, 55, 57, 76, 79, 89, 108, 109, 110, 111, 115, 116, 118, 122, 130, 134, 143, 145, 147, 168, 176, 180, 184, 187, 195, 197, 214, 231, 239, 257, 264, 267, 334, 349, 359], "q = (0, 1/2, 1/2)": [52, 52, 73, 73, 87, 87, 88, 88, 103, 103, 112, 112, 116, 116, 128, 128, 135, 135, 156, 156, 170, 170, 191, 191, 201, 201, 204, 204, 208, 208, 270, 270, 326, 326, 338, 338], "q = (1/2, 0, 1/2)": [65, 65, 69, 69, 82, 82, 84, 84, 92, 92, 108, 108, 112, 112, 122, 122, 149, 149, 160, 160, 176, 176, 194, 194, 200, 200, 204, 204, 208, 208, 268, 268, 326, 326, 342, 342]}, "dispersion_cm-1": {"(ζ, 0, 0)": {"ζ = 0": [0, 0, 0, 66, 72, 74, 88, 88, 91, 100, 109, 112, 117, 126, 136, 138, 141, 142, 147, 155, 166, 174, 177, 180, 192, 201, 207, 210, 239, 242, 258, 265, 266, 334, 341, 359], "ζ = 1/2*": [33, 50, 55, 64, 68, 72, 87, 90, 101, 106, 110, 114, 117, 118, 127, 136, 138, 147, 150, 154, 160, 169, 179, 190, 198, 199, 205, 208, 234, 239, 253, 263, 267, 333, 336, 367], "ζ = 1": [39, 47, 55, 57, 76, 79, 89, 108, 109, 110, 111, 115, 116, 118, 122, 130, 134, 143, 145, 147, 168, 176, 180, 184, 187, 195, 197, 214, 231, 239, 257, 264, 267, 334, 349, 359]}, "(0, ζ, 0)": {"ζ = 0": [0, 0, 0, 65, 66, 72, 88, 88, 91, 100, 109, 115, 117, 132, 136, 138, 140, 142, 147, 155, 166, 174, 180, 184, 191, 207, 210, 213, 229, 239, 258, 265, 266, 324, 348, 359], "ζ = 1/2*": [25, 31, 51, 62, 62, 73, 85, 97, 100, 103, 110, 112, 116, 130, 135, 135, 137, 143, 146, 152, 167, 170, 180, 187, 190, 201, 202, 214, 230, 239, 256, 264, 268, 329, 349, 359], "ζ = 1": [39, 47, 55, 57, 76, 79, 89, 108, 109, 110, 111, 115, 116, 118, 122, 130, 134, 143, 145, 147, 168, 176, 180, 184, 187, 195, 197, 214, 231, 239, 257, 264, 267, 334, 349, 359]}, "(0, 0, ζ)": {"ζ = 0": [0, 0, 0, 65, 72, 88, 88, 91, 98, 100, 109, 112, 117, 126, 136, 138, 140, 147, 148, 155, 166, 174, 177, 180, 191, 201, 207, 210, 213, 239, 258, 265, 316, 324, 341, 359], "ζ = 1/2*": [53, 55, 71, 72, 80, 86, 87, 96, 102, 103, 106, 112, 118, 119, 123, 132, 132, 136, 157, 162, 168, 170, 188, 192, 196, 202, 203, 203, 210, 211, 269, 270, 328, 330, 333, 337], "ζ = 1": [39, 47, 55, 57, 76, 79, 89, 108, 109, 110, 111, 115, 116, 118, 122, 130, 134, 143, 145, 147, 168, 176, 180, 184, 187, 195, 197, 214, 231, 239, 257, 264, 267, 334, 349, 359]}}, "density_of_states": {"bin_width_cm-1": 20, "percent_of_modes": [0, 2, 5, 9, 9, 13, 9, 8, 8, 9, 9, 3, 1, 5, 1, 1, 5, 3, 1]}, "mean_frequency_cm-1": 163, "mean_frequency_by_element_cm-1": {"Na": 144, "Al": 275, "As": 137}, "debye_temperature_of_the_mean_frequency_K": 313, "widest_gap_cm-1": 11, "branch_groups": [{"branches": 30, "range_cm-1": [0, 242], "kinetic_energy_percent": {"Na": 59, "As": 38}}, {"branches": 6, "range_cm-1": [253, 367], "kinetic_energy_percent": {"Al": 83, "As": 12}}], "zero_point_energy_meV_per_atom": 30.3, "vibrational_free_energy_meV_per_atom": {"50 K": 30, "100 K": 25, "200 K": 5, "298 K": -26, "600 K": -166, "1000 K": -409}, "vibrational_entropy_J_per_K_mol_atoms": {"50 K": 4.2, "100 K": 12.6, "200 K": 26.0, "298 K": 35.1, "600 K": 52.0, "1000 K": 64.6}, "isochoric_heat_capacity_J_per_K_mol_atoms": {"50 K": 8.0, "100 K": 16.2, "200 K": 21.9, "298 K": 23.4, "600 K": 24.6, "1000 K": 24.8}, "isochoric_specific_heat_at_298_K_J_per_g_K": 0.572, "mean_on_site_force_constant_N_per_m": {"Na": 32, "Al": 131, "As": 101}, "rms_displacement_along_one_axis_at_298_K_Å": {"Na": 0.176, "Al": 0.109, "As": 0.116}, "rms_displacement_along_one_axis_at_0_K_Å": {"Na": 0.079, "Al": 0.054, "As": 0.047}, "rms_displacement_by_axis_at_298_K_Å": {"Na": {"a": 0.171, "b": 0.167, "c": 0.189}, "Al": {"a": 0.114, "b": 0.108, "c": 0.105}, "As": {"a": 0.118, "b": 0.116, "c": 0.113}}}, "ground_state": {"method": "r²SCAN", "program": "dft", "energy_above_hull_meV_per_atom": 0, "magnetic_order": "none"}, "notes_on_the_results": {"notes": ["The optical frequencies at Γ are without the shift of the longitudinal modes, which takes none above the highest.", "The zone's boundary is listed only where a wave doubles the cell. The softest mode there has 54% of its kinetic energy on Na and 46% on As. Na moves furthest."]}, "run_times": {"this_property": ["r²SCAN single point (12 atoms, 128 k-points): 16 s on 4 vCPUs (AMD EPYC).", "r²SCAN single point, 48 runs: from 8 s (12 atoms, 128 k-points) to 36 s (24 atoms, 64 k-points) on 16 vCPUs (AMD EPYC), summing to 21 min.", "r²SCAN DFPT permittivity and Born charges with their ground state (12 atoms, 48 k-points, 192-point k-mesh for the density and further k-points of its own for the field's response): 4.0 min on 4 vCPUs (Intel Xeon Platinum 8259CL).", "phonopy, phonon spectrum and thermal properties from given force constants (12 atoms): 5 s on 4 vCPUs (AMD EPYC).", "phonopy, phonon density of states from given force constants (12 atoms): 4 s on 4 vCPUs (AMD EPYC).", "phonopy, phonon dispersion from given force constants (12 atoms): 2 s on 4 vCPUs (AMD EPYC).", "Together these used 5.8 vCPU-hours."]}}